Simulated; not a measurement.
{"material": "amorphous Si₀.₇Y₀.₃O₁.₁₃N₀.₄₈ on GaN", "family": "amorphous insulators on GaN and silicon carbide", "design": {"channel": "GaN", "host": "Si", "guest": "Y", "share": 0.3, "nitrogen": 0.3}, "what": "one periodic stack of amorphous Si₀.₇Y₀.₃O₁.₁₃N₀.₄₈ and GaN(0001), with two interfaces", "formula": "Ga120Y14H18N146O57Si33", "method": "Quenched from the melt with the learned potential PET-MAD, and partly relaxed in r²SCAN with the channel's inner planes held. The barriers use this stack's line-up, HSE06 edges for the channel, and dielectric-dependent PBE0 edges for the vibrating glass. The channel is two mirrored halves, whose backs are capped with hydrogen and face each other across a gap.", "check_against_measurements": {"summary": "Barriers for holes were compared with 18 photoemission values from three groups, mostly of simple oxides on GaN. A change of insulator within one group's values was 0.63 eV off, against 1.03 eV for predicting no change, but among the metal oxides alone it was hardly better than predicting no change. Barriers for electrons failed the same check (1.6 eV off, no better than no change), and oxynitrides, the interface's own dipole and the other properties are unchecked.", "properties": {"barrier for holes": {"bar": "missed, with an error in a change of 0.63 eV, where 0.5 was allowed and predicting no change gives 1.03", "least_change_taken_as_resolved": "0.65 eV"}}, "failed": {"barrier for electrons": "an error in a change of 1.63 eV, against a bar of 0.50 and 1.60 for predicting no change"}}, "known_limit": "Against 12 measured cases on GaN and SiC, ten of this method's conduction edges were within about 0.8 eV, as often high as low. MgO's was about 3 eV too low, and that of an oxide of Al and Ti 1.5 eV too high. So a change in the barrier for electrons between insulators was no better than predicting none.", "caveats": ["By our own rule, a cell is partly crystallised if its cations' strongest Bragg peak is over half a perfect crystal's. Glassy ones have 0.15 to 0.4 of it, and some lie between.", "The hybrid's gaps of these glasses can miss those of real films by about 2 eV either way. Silica's is 9.9 eV against a measured 8.9 (Afanas'ev and Stesmans, 2000), and MgO's barriers on GaN are 2.3 eV for holes and 0.1 for electrons, against a measured 1.2 and 2.8 (Supardan and colleagues, 2019)."], "against_photoemission": "This very pair wasn't compared. In the check's SiO₂ on GaN, the barrier for holes is within 0.1 eV of the median of 2 series of measurements (whose values span 1.2 eV). Nitrogen moves the valence edge, and this design may miss by another amount.", "quench_ps": 13.8, "partly_crystallised": false, "strongest_bragg_peak_of_the_cations": 0.233, "barriers_ev": {"electrons": 2.664, "holes": 0.435}, "r2scan_gap_at_one_k_point_ev": 1.205, "largest_force_left_ev_angstrom": 0.075, "structure_from_learned_potential": {"lattice_angstrom": [[9.567, 5.524, 0.0], [-9.567, 5.524, 0.0], [0.0, 0.0, 46.064]], "sites_fractional": [["Ga", 0.9985, 0.5008, 0.6051], ["Ga", 0.1706, 0.8394, 0.6089], ["Ga", 0.0048, 0.0009, 0.609], ["Ga", 0.1694, 0.3322, 0.6128], ["Ga", 0.3365, 0.6703, 0.6066], ["Ga", 0.3416, 0.1739, 0.6095], ["Ga", 0.4973, 0.4953, 0.6083], ["Ga", 0.6651, 0.829, 0.6063], ["Ga", 0.5036, 0.9986, 0.6082], ["Ga", 0.6706, 0.3382, 0.6082], ["Ga", 0.8284, 0.6672, 0.6069], ["Ga", 0.8331, 0.1666, 0.6112], ["N", 0.1692, 0.6712, 0.5952], ["N", 0.3401, 0.0046, 0.5953], ["N", 0.169, 0.1689, 0.5954], ["N", 0.33, 0.499, 0.5957], ["N", 0.5021, 0.8342, 0.5936], ["N", 0.5033, 0.3343, 0.5939], ["N", 0.6604, 0.6633, 0.593], ["N", 0.8348, 0.9986, 0.5968], ["N", 0.6688, 0.1659, 0.5955], ["N", 0.835, 0.5052, 0.5931], ["N", 0.0004, 0.8336, 0.5953], ["N", 0.0021, 0.3312, 0.5964], ["Ga", 0.1672, 0.668, 0.5523], ["Ga", 0.3347, 0.0014, 0.5528], ["Ga", 0.1674, 0.1677, 0.5531], ["Ga", 0.3324, 0.4987, 0.5529], ["Ga", 0.5003, 0.8338, 0.5516], ["Ga", 0.5003, 0.3332, 0.5522], ["Ga", 0.6653, 0.6656, 0.5515], ["Ga", 0.8341, 0.0004, 0.5531], ["Ga", 0.6673, 0.1667, 0.553], ["Ga", 0.8328, 0.5005, 0.5515], ["Ga", 0.0001, 0.8335, 0.5526], ["Ga", 0.0008, 0.3318, 0.5533], ["N", 0.0, 0.5, 0.5388], ["N", 0.1667, 0.8333, 0.5388], ["N", 0.0, 0.0, 0.5388], ["N", 0.1667, 0.3333, 0.5388], ["N", 0.3333, 0.6667, 0.5388], ["N", 0.3333, 0.1667, 0.5388], ["N", 0.5, 0.5, 0.5388], ["N", 0.6667, 0.8333, 0.5388], ["N", 0.5, 0.0, 0.5388], ["N", 0.6667, 0.3333, 0.5388], ["N", 0.8333, 0.6667, 0.5388], ["N", 0.8333, 0.1667, 0.5388], ["Ga", 0.0, 0.5, 0.4963], ["Ga", 0.1667, 0.8333, 0.4963], ["Ga", 0.0, 0.0, 0.4963], ["Ga", 0.1667, 0.3333, 0.4963], ["Ga", 0.3333, 0.6667, 0.4963], ["Ga", 0.3333, 0.1667, 0.4963], ["Ga", 0.5, 0.5, 0.4963], ["Ga", 0.6667, 0.8333, 0.4963], ["Ga", 0.5, 0.0, 0.4963], ["Ga", 0.6667, 0.3333, 0.4963], ["Ga", 0.8333, 0.6667, 0.4963], ["Ga", 0.8333, 0.1667, 0.4963], ["N", 0.1667, 0.6667, 0.4824], ["N", 0.3333, 1.0, 0.4824], ["N", 0.1667, 0.1667, 0.4824], ["N", 0.3333, 0.5, 0.4824], ["N", 0.5, 0.8333, 0.4824], ["N", 0.5, 0.3333, 0.4824], ["N", 0.6667, 0.6667, 0.4824], ["N", 0.8333, 1.0, 0.4824], ["N", 0.6667, 0.1667, 0.4824], ["N", 0.8333, 0.5, 0.4824], ["N", 0.0, 0.8333, 0.4824], ["N", 1.0, 0.3333, 0.4824], ["Ga", 0.1667, 0.6667, 0.44], ["Ga", 0.3333, 1.0, 0.44], ["Ga", 0.1667, 0.1667, 0.44], ["Ga", 0.3333, 0.5, 0.44], ["Ga", 0.5, 0.8333, 0.44], ["Ga", 0.5, 0.3333, 0.44], ["Ga", 0.6667, 0.6667, 0.44], ["Ga", 0.8333, 1.0, 0.44], ["Ga", 0.6667, 0.1667, 0.44], ["Ga", 0.8333, 0.5, 0.44], ["Ga", 0.0, 0.8333, 0.44], ["Ga", 1.0, 0.3333, 0.44], ["N", 0.0, 0.5, 0.4261], ["N", 0.1667, 0.8333, 0.4261], ["N", 0.0, 0.0, 0.4261], ["N", 0.1667, 0.3333, 0.4261], ["N", 0.3333, 0.6667, 0.4261], ["N", 0.3333, 0.1667, 0.4261], ["N", 0.5, 0.5, 0.4261], ["N", 0.6667, 0.8333, 0.4261], ["N", 0.5, 0.0, 0.4261], ["N", 0.6667, 0.3333, 0.4261], ["N", 0.8333, 0.6667, 0.4261], ["N", 0.8333, 0.1667, 0.4261], ["Ga", 0.0, 0.5, 0.3836], ["Ga", 0.1667, 0.8333, 0.3836], ["Ga", 0.0, 0.0, 0.3836], ["Ga", 0.1667, 0.3333, 0.3836], ["Ga", 0.3333, 0.6667, 0.3836], ["Ga", 0.3333, 0.1667, 0.3836], ["Ga", 0.5, 0.5, 0.3836], ["Ga", 0.6667, 0.8333, 0.3836], ["Ga", 0.5, 0.0, 0.3836], ["Ga", 0.6667, 0.3333, 0.3836], ["Ga", 0.8333, 0.6667, 0.3836], ["Ga", 0.8333, 0.1667, 0.3836], ["N", 0.1667, 0.6667, 0.3697], ["N", 0.3333, 1.0, 0.3697], ["N", 0.1667, 0.1667, 0.3697], ["N", 0.3333, 0.5, 0.3697], ["N", 0.5, 0.8333, 0.3697], ["N", 0.5, 0.3333, 0.3697], ["N", 0.6667, 0.6667, 0.3697], ["N", 0.8333, 1.0, 0.3697], ["N", 0.6667, 0.1667, 0.3697], ["N", 0.8333, 0.5, 0.3697], ["N", 0.0, 0.8333, 0.3697], ["N", 1.0, 0.3333, 0.3697], ["H", 0.3333, 1.0, 0.3475], ["H", 0.1667, 0.1667, 0.3475], ["H", 0.3333, 0.5, 0.3475], ["H", 0.5, 0.8333, 0.3475], ["H", 0.6667, 0.6667, 0.3475], ["H", 0.6667, 0.1667, 0.3475], ["H", 0.8333, 0.5, 0.3475], ["H", 0.0, 0.8333, 0.3475], ["H", 1.0, 0.3333, 0.3475], ["Ga", 0.0026, 0.5023, 0.0025], ["Ga", 0.1693, 0.836, 0.9935], ["Ga", 0.9939, 0.0031, 0.9967], ["Ga", 0.1666, 0.3352, 0.0056], ["Ga", 0.3344, 0.6736, 0.9995], ["Ga", 0.334, 0.1669, 0.0069], ["Ga", 0.4941, 0.5022, 0.9981], ["Ga", 0.6658, 0.8388, 0.0035], ["Ga", 0.5056, 0.0007, 0.0003], ["Ga", 0.6614, 0.3276, 0.9977], ["Ga", 0.829, 0.6582, 0.9993], ["Ga", 0.8355, 0.1695, 0.0013], ["N", 0.1669, 0.675, 0.0138], ["N", 0.3327, 0.9985, 0.0128], ["N", 0.1643, 0.1622, 0.0143], ["N", 0.3341, 0.5052, 0.0145], ["N", 0.4979, 0.835, 0.0162], ["N", 0.4996, 0.3371, 0.0134], ["N", 0.6654, 0.6658, 0.0124], ["N", 0.838, 0.0056, 0.0161], ["N", 0.6676, 0.1679, 0.0137], ["N", 0.8278, 0.4932, 0.0142], ["N", 0.9992, 0.8337, 0.009], ["N", 0.9998, 0.336, 0.0164], ["Ga", 0.1676, 0.6689, 0.0558], ["Ga", 0.3327, 0.9969, 0.0562], ["Ga", 0.1645, 0.1647, 0.0573], ["Ga", 0.3349, 0.5026, 0.0567], ["Ga", 0.4992, 0.8333, 0.0573], ["Ga", 0.5022, 0.3357, 0.0566], ["Ga", 0.6668, 0.6663, 0.0559], ["Ga", 0.8347, 0.0013, 0.0572], ["Ga", 0.6669, 0.1669, 0.0562], ["Ga", 0.8324, 0.4986, 0.0563], ["Ga", 0.001, 0.8337, 0.0543], ["Ga", 0.9988, 0.3337, 0.0578], ["N", 0.0, 0.5, 0.0703], ["N", 0.1667, 0.8333, 0.0703], ["N", 0.0, 0.0, 0.0703], ["N", 0.1667, 0.3333, 0.0703], ["N", 0.3333, 0.6667, 0.0703], ["N", 0.3333, 0.1667, 0.0703], ["N", 0.5, 0.5, 0.0703], ["N", 0.6667, 0.8333, 0.0703], ["N", 0.5, 0.0, 0.0703], ["N", 0.6667, 0.3333, 0.0703], ["N", 0.8333, 0.6667, 0.0703], ["N", 0.8333, 0.1667, 0.0703], ["Ga", 0.0, 0.5, 0.1128], ["Ga", 0.1667, 0.8333, 0.1128], ["Ga", 0.0, 0.0, 0.1128], ["Ga", 0.1667, 0.3333, 0.1128], ["Ga", 0.3333, 0.6667, 0.1128], ["Ga", 0.3333, 0.1667, 0.1128], ["Ga", 0.5, 0.5, 0.1128], ["Ga", 0.6667, 0.8333, 0.1128], ["Ga", 0.5, 0.0, 0.1128], ["Ga", 0.6667, 0.3333, 0.1128], ["Ga", 0.8333, 0.6667, 0.1128], ["Ga", 0.8333, 0.1667, 0.1128], ["N", 0.1667, 0.6667, 0.1267], ["N", 0.3333, 1.0, 0.1267], ["N", 0.1667, 0.1667, 0.1267], ["N", 0.3333, 0.5, 0.1267], ["N", 0.5, 0.8333, 0.1267], ["N", 0.5, 0.3333, 0.1267], ["N", 0.6667, 0.6667, 0.1267], ["N", 0.8333, 1.0, 0.1267], ["N", 0.6667, 0.1667, 0.1267], ["N", 0.8333, 0.5, 0.1267], ["N", 0.0, 0.8333, 0.1267], ["N", 1.0, 0.3333, 0.1267], ["Ga", 0.1667, 0.6667, 0.1691], ["Ga", 0.3333, 1.0, 0.1691], ["Ga", 0.1667, 0.1667, 0.1691], ["Ga", 0.3333, 0.5, 0.1691], ["Ga", 0.5, 0.8333, 0.1691], ["Ga", 0.5, 0.3333, 0.1691], ["Ga", 0.6667, 0.6667, 0.1691], ["Ga", 0.8333, 1.0, 0.1691], ["Ga", 0.6667, 0.1667, 0.1691], ["Ga", 0.8333, 0.5, 0.1691], ["Ga", 0.0, 0.8333, 0.1691], ["Ga", 1.0, 0.3333, 0.1691], ["N", 0.0, 0.5, 0.183], ["N", 0.1667, 0.8333, 0.183], ["N", 0.0, 0.0, 0.183], ["N", 0.1667, 0.3333, 0.183], ["N", 0.3333, 0.6667, 0.183], ["N", 0.3333, 0.1667, 0.183], ["N", 0.5, 0.5, 0.183], ["N", 0.6667, 0.8333, 0.183], ["N", 0.5, 0.0, 0.183], ["N", 0.6667, 0.3333, 0.183], ["N", 0.8333, 0.6667, 0.183], ["N", 0.8333, 0.1667, 0.183], ["Ga", 0.0, 0.5, 0.2255], ["Ga", 0.1667, 0.8333, 0.2255], ["Ga", 0.0, 0.0, 0.2255], ["Ga", 0.1667, 0.3333, 0.2255], ["Ga", 0.3333, 0.6667, 0.2255], ["Ga", 0.3333, 0.1667, 0.2255], ["Ga", 0.5, 0.5, 0.2255], ["Ga", 0.6667, 0.8333, 0.2255], ["Ga", 0.5, 0.0, 0.2255], ["Ga", 0.6667, 0.3333, 0.2255], ["Ga", 0.8333, 0.6667, 0.2255], ["Ga", 0.8333, 0.1667, 0.2255], ["N", 0.1667, 0.6667, 0.2394], ["N", 0.3333, 1.0, 0.2394], ["N", 0.1667, 0.1667, 0.2394], ["N", 0.3333, 0.5, 0.2394], ["N", 0.5, 0.8333, 0.2394], ["N", 0.5, 0.3333, 0.2394], ["N", 0.6667, 0.6667, 0.2394], ["N", 0.8333, 1.0, 0.2394], ["N", 0.6667, 0.1667, 0.2394], ["N", 0.8333, 0.5, 0.2394], ["N", 0.0, 0.8333, 0.2394], ["N", 1.0, 0.3333, 0.2394], ["H", 0.3333, 1.0, 0.2616], ["H", 0.1667, 0.1667, 0.2616], ["H", 0.3333, 0.5, 0.2616], ["H", 0.5, 0.8333, 0.2616], ["H", 0.6667, 0.6667, 0.2616], ["H", 0.6667, 0.1667, 0.2616], ["H", 0.8333, 0.5, 0.2616], ["H", 0.0, 0.8333, 0.2616], ["H", 1.0, 0.3333, 0.2616], ["O", 0.4026, 0.975, 0.7047], ["Si", 0.7365, 0.4092, 0.7657], ["O", 0.724, 0.8578, 0.7356], ["N", 0.4713, 0.9496, 0.7589], ["Si", 0.7937, 0.9416, 0.9436], ["N", 0.7881, 0.8851, 0.8238], ["O", 0.2674, 0.0876, 0.7995], ["O", 0.9567, 0.1408, 0.8589], ["O", 0.0415, 0.0174, 0.6507], ["O", 0.9474, 0.1009, 0.7244], ["O", 0.7738, 0.4611, 0.8554], ["Si", 0.8045, 0.2009, 0.7899], ["O", 0.3586, 0.4085, 0.8961], ["Y", 0.6838, 0.1636, 0.9276], ["Si", 0.3546, 0.7967, 0.7749], ["O", 0.0153, 0.5222, 0.9628], ["Y", 0.1224, 0.0811, 0.7586], ["Si", 0.4813, 0.2976, 0.7255], ["N", 0.649, 0.5808, 0.8892], ["O", 0.2187, 0.4641, 0.8184], ["O", 0.8539, 0.3557, 0.692], ["Si", 0.8837, 0.9708, 0.7949], ["Si", 0.3534, 0.3443, 0.6659], ["Y", 0.9921, 0.1551, 0.677], ["O", 0.7489, 0.7826, 0.9316], ["O", 0.3493, 0.5595, 0.6954], ["Y", 0.1781, 0.5387, 0.6724], ["N", 0.2206, 0.8672, 0.9508], ["Y", 0.7342, 0.6285, 0.838], ["O", 0.9951, 0.5103, 0.6453], ["O", 0.3556, 0.1406, 0.7401], ["O", 0.1586, 0.8897, 0.7419], ["O", 0.9365, 0.8789, 0.7737], ["N", 0.3465, 0.6968, 0.9595], ["Y", 0.6164, 0.4567, 0.9323], ["Si", 0.3721, 0.7379, 0.8902], ["N", 0.3321, 0.1866, 0.651], ["O", 0.8045, 0.5852, 0.9604], ["N", 0.4956, 0.4878, 0.6499], ["Y", 0.6492, 0.1713, 0.6765], ["O", 0.4229, 0.7265, 0.7937], ["Si", 0.1678, 0.1135, 0.8222], ["O", 0.6767, 0.9063, 0.9677], ["N", 0.0813, 0.5342, 0.7154], ["N", 0.0468, 0.1098, 0.8002], ["O", 0.6322, 0.1775, 0.8824], ["Si", 0.691, 0.7491, 0.8986], ["O", 0.3949, 0.4191, 0.7888], ["O", 0.2985, 0.7032, 0.7449], ["O", 0.8343, 0.1505, 0.6514], ["Si", 0.005, 0.2077, 0.9489], ["O", 0.6848, 0.0651, 0.7205], ["O", 0.1497, 0.321, 0.9661], ["Y", 0.4836, 0.1236, 0.7866], ["Si", 0.1317, 0.8362, 0.919], ["N", 0.4814, 0.0372, 0.8306], ["Si", 0.6398, 0.6385, 0.66], ["N", 0.7554, 0.2303, 0.8251], ["Y", 0.5364, 0.7887, 0.831], ["O", 0.6605, 0.6723, 0.6941], ["N", 0.5034, 0.593, 0.7415], ["O", 0.6206, 0.2928, 0.9584], ["O", 0.828, 0.4263, 0.9185], ["Si", 0.0779, 0.4532, 0.8064], ["N", 0.4786, 0.5466, 0.8419], ["N", 0.3765, 0.3449, 0.7056], ["O", 0.2301, 0.5926, 0.8989], ["Si", 0.3718, 0.8503, 0.9467], ["O", 0.2208, 0.4242, 0.7431], ["O", 0.3509, 0.7084, 0.6478], ["O", 0.1886, 0.0213, 0.6958], ["Si", 0.8236, 0.9892, 0.8545], ["Y", 0.0179, 0.7217, 0.7712], ["Si", 0.7917, 0.0261, 0.7395], ["Si", 0.828, 0.4084, 0.8286], ["O", 0.5333, 0.9698, 0.6493], ["N", 0.9642, 0.0387, 0.957], ["N", 0.8626, 0.5331, 0.7451], ["O", 0.676, 0.9928, 0.8568], ["O", 0.4985, 0.9992, 0.96], ["N", 0.7963, 0.0484, 0.7762], ["Y", 0.1457, 0.2102, 0.8819], ["Si", 0.171, 0.5431, 0.7446], ["O", 0.4219, 0.8699, 0.9125], ["N", 0.7025, 0.3496, 0.6473], ["N", 0.7108, 0.2474, 0.7681], ["N", 0.0053, 0.5013, 0.8322], ["O", 0.6151, 0.778, 0.6481], ["Y", 0.2841, 0.4968, 0.9362], ["Si", 0.5004, 0.8194, 0.6634], ["O", 0.9602, 0.736, 0.8578], ["O", 0.8717, 0.2228, 0.9614], ["O", 0.7849, 0.6753, 0.645], ["O", 0.7738, 0.0309, 0.9184], ["Si", 0.5113, 0.9416, 0.7243], ["N", 0.1265, 0.0146, 0.853], ["Si", 0.5423, 0.5219, 0.7711], ["O", 0.789, 0.4809, 0.7998], ["Si", 0.3447, 0.4319, 0.8211], ["O", 0.1041, 0.5472, 0.7763], ["N", 0.8294, 0.8679, 0.8775], ["O", 0.2346, 0.8125, 0.7939], ["Si", 0.3597, 0.476, 0.7221], ["O", 0.1926, 0.8912, 0.6475], ["O", 0.9724, 0.306, 0.7911], ["Si", 0.1935, 0.0267, 0.6603], ["Si", 0.9956, 0.8841, 0.8731], ["Y", 0.9991, 0.5708, 0.8791], ["O", 0.189, 0.8112, 0.8881], ["O", 0.0652, 0.2763, 0.9172], ["Si", 0.6296, 0.1165, 0.8505], ["O", 0.268, 0.2746, 0.8368], ["N", 0.5211, 0.8215, 0.7005], ["O", 0.66, 0.626, 0.7925], ["O", 0.5757, 0.2655, 0.7056], ["Si", 0.2795, 0.9935, 0.7202], ["Si", 0.4832, 0.5427, 0.8788], ["Si", 0.9175, 0.5028, 0.7139], ["O", 0.4705, 0.4846, 0.9581], ["N", 0.1904, 0.3393, 0.6563], ["Si", 0.597, 0.7315, 0.7183], ["O", 0.8883, 0.5842, 0.6869], ["Si", 0.8487, 0.4576, 0.6637], ["Si", 0.9109, 0.5444, 0.9431], ["N", 0.5164, 0.7091, 0.8904], ["Y", 0.2655, 0.8945, 0.8414], ["O", 0.0638, 0.9314, 0.9067], ["O", 0.9913, 0.6791, 0.9213], ["O", 0.3584, 0.7678, 0.8563], ["N", 0.5706, 0.3896, 0.7568]]}, "structure_after_r2scan": {"lattice_angstrom": [[9.567, 5.524, 0.0], [-9.567, 5.524, 0.0], [0.0, 0.0, 46.064]], "sites_fractional": [["Ga", 0.9973, 0.5006, 0.6056], ["Ga", 0.1699, 0.8384, 0.6091], ["Ga", 0.0044, 0.0004, 0.6092], ["Ga", 0.1687, 0.331, 0.6133], ["Ga", 0.336, 0.6696, 0.607], ["Ga", 0.3406, 0.1731, 0.6096], ["Ga", 0.4967, 0.4946, 0.6086], ["Ga", 0.6645, 0.8283, 0.6067], ["Ga", 0.5034, 0.9978, 0.6086], ["Ga", 0.67, 0.3373, 0.6087], ["Ga", 0.828, 0.6667, 0.6071], ["Ga", 0.8328, 0.1659, 0.6116], ["N", 0.1687, 0.6706, 0.5953], ["N", 0.3398, 0.0038, 0.5954], ["N", 0.1684, 0.1681, 0.5954], ["N", 0.3296, 0.4986, 0.5958], ["N", 0.5018, 0.8336, 0.5937], ["N", 0.5027, 0.3337, 0.594], ["N", 0.6598, 0.663, 0.5931], ["N", 0.8343, 0.9977, 0.5968], ["N", 0.6685, 0.1649, 0.5956], ["N", 0.8343, 0.5047, 0.5931], ["N", 0.9999, 0.8331, 0.5953], ["N", 0.0017, 0.3313, 0.5966], ["Ga", 0.1671, 0.6679, 0.5525], ["Ga", 0.3348, 0.0015, 0.553], ["Ga", 0.1673, 0.1678, 0.5533], ["Ga", 0.3322, 0.4986, 0.5532], ["Ga", 0.5003, 0.8338, 0.5518], ["Ga", 0.5003, 0.3331, 0.5524], ["Ga", 0.6653, 0.6655, 0.5517], ["Ga", 0.8341, 0.0004, 0.5533], ["Ga", 0.6672, 0.1665, 0.5532], ["Ga", 0.8327, 0.5005, 0.5518], ["Ga", 0.0, 0.8335, 0.5528], ["Ga", 0.0009, 0.3318, 0.5536], ["N", 0.0, 0.5, 0.5388], ["N", 0.1667, 0.8333, 0.5388], ["N", 0.0, 0.0, 0.5388], ["N", 0.1667, 0.3333, 0.5388], ["N", 0.3333, 0.6667, 0.5388], ["N", 0.3333, 0.1667, 0.5388], ["N", 0.5, 0.5, 0.5388], ["N", 0.6667, 0.8333, 0.5388], ["N", 0.5, 0.0, 0.5388], ["N", 0.6667, 0.3333, 0.5388], ["N", 0.8333, 0.6667, 0.5388], ["N", 0.8333, 0.1667, 0.5388], ["Ga", 0.0, 0.5, 0.4963], ["Ga", 0.1667, 0.8333, 0.4963], ["Ga", 0.0, 0.0, 0.4963], ["Ga", 0.1667, 0.3333, 0.4963], ["Ga", 0.3333, 0.6667, 0.4963], ["Ga", 0.3333, 0.1667, 0.4963], ["Ga", 0.5, 0.5, 0.4963], ["Ga", 0.6667, 0.8333, 0.4963], ["Ga", 0.5, 0.0, 0.4963], ["Ga", 0.6667, 0.3333, 0.4963], ["Ga", 0.8333, 0.6667, 0.4963], ["Ga", 0.8333, 0.1667, 0.4963], ["N", 0.1667, 0.6667, 0.4824], ["N", 0.3333, 1.0, 0.4824], ["N", 0.1667, 0.1667, 0.4824], ["N", 0.3333, 0.5, 0.4824], ["N", 0.5, 0.8333, 0.4824], ["N", 0.5, 0.3333, 0.4824], ["N", 0.6667, 0.6667, 0.4824], ["N", 0.8333, 1.0, 0.4824], ["N", 0.6667, 0.1667, 0.4824], ["N", 0.8333, 0.5, 0.4824], ["N", 0.0, 0.8333, 0.4824], ["N", 1.0, 0.3333, 0.4824], ["Ga", 0.1667, 0.6667, 0.44], ["Ga", 0.3333, 1.0, 0.44], ["Ga", 0.1667, 0.1667, 0.44], ["Ga", 0.3333, 0.5, 0.44], ["Ga", 0.5, 0.8333, 0.44], ["Ga", 0.5, 0.3333, 0.44], ["Ga", 0.6667, 0.6667, 0.44], ["Ga", 0.8333, 1.0, 0.44], ["Ga", 0.6667, 0.1667, 0.44], ["Ga", 0.8333, 0.5, 0.44], ["Ga", 0.0, 0.8333, 0.44], ["Ga", 1.0, 0.3333, 0.44], ["N", 0.0, 0.5, 0.4261], ["N", 0.1667, 0.8333, 0.4261], ["N", 0.0, 0.0, 0.4261], ["N", 0.1667, 0.3333, 0.4261], ["N", 0.3333, 0.6667, 0.4261], ["N", 0.3333, 0.1667, 0.4261], ["N", 0.5, 0.5, 0.4261], ["N", 0.6667, 0.8333, 0.4261], ["N", 0.5, 0.0, 0.4261], ["N", 0.6667, 0.3333, 0.4261], ["N", 0.8333, 0.6667, 0.4261], ["N", 0.8333, 0.1667, 0.4261], ["Ga", 0.0, 0.5, 0.3836], ["Ga", 0.1667, 0.8333, 0.3836], ["Ga", 0.0, 0.0, 0.3836], ["Ga", 0.1667, 0.3333, 0.3836], ["Ga", 0.3333, 0.6667, 0.3836], ["Ga", 0.3333, 0.1667, 0.3836], ["Ga", 0.5, 0.5, 0.3836], ["Ga", 0.6667, 0.8333, 0.3836], ["Ga", 0.5, 0.0, 0.3836], ["Ga", 0.6667, 0.3333, 0.3836], ["Ga", 0.8333, 0.6667, 0.3836], ["Ga", 0.8333, 0.1667, 0.3836], ["N", 0.1667, 0.6667, 0.3697], ["N", 0.3333, 1.0, 0.3697], ["N", 0.1667, 0.1667, 0.3697], ["N", 0.3333, 0.5, 0.3697], ["N", 0.5, 0.8333, 0.3697], ["N", 0.5, 0.3333, 0.3697], ["N", 0.6667, 0.6667, 0.3697], ["N", 0.8333, 1.0, 0.3697], ["N", 0.6667, 0.1667, 0.3697], ["N", 0.8333, 0.5, 0.3697], ["N", 0.0, 0.8333, 0.3697], ["N", 1.0, 0.3333, 0.3697], ["H", 0.3333, 1.0, 0.3475], ["H", 0.1667, 0.1667, 0.3475], ["H", 0.3333, 0.5, 0.3475], ["H", 0.5, 0.8333, 0.3475], ["H", 0.6667, 0.6667, 0.3475], ["H", 0.6667, 0.1667, 0.3475], ["H", 0.8333, 0.5, 0.3475], ["H", 0.0, 0.8333, 0.3475], ["H", 1.0, 0.3333, 0.3475], ["Ga", 0.0023, 0.5018, 0.0023], ["Ga", 0.1695, 0.8346, 0.9931], ["Ga", 0.9939, 0.0024, 0.9967], ["Ga", 0.1667, 0.335, 0.0052], ["Ga", 0.3346, 0.6725, 0.9992], ["Ga", 0.3343, 0.1666, 0.0064], ["Ga", 0.4945, 0.5009, 0.9981], ["Ga", 0.6662, 0.8385, 0.0033], ["Ga", 0.5051, 0.9997, 1.0], ["Ga", 0.6612, 0.3264, 0.9976], ["Ga", 0.8282, 0.6565, 0.9991], ["Ga", 0.836, 0.1691, 0.001], ["N", 0.167, 0.6742, 0.0137], ["N", 0.3327, 0.9979, 0.0127], ["N", 0.1647, 0.162, 0.0143], ["N", 0.3343, 0.5043, 0.0145], ["N", 0.4985, 0.8347, 0.0161], ["N", 0.4999, 0.3362, 0.0137], ["N", 0.6658, 0.6655, 0.0125], ["N", 0.8381, 0.0053, 0.016], ["N", 0.6676, 0.1665, 0.0137], ["N", 0.8278, 0.4924, 0.0143], ["N", 0.999, 0.8325, 0.009], ["N", 1.0, 0.3357, 0.0162], ["Ga", 0.1675, 0.6688, 0.0556], ["Ga", 0.3326, 0.9968, 0.056], ["Ga", 0.1645, 0.1647, 0.0571], ["Ga", 0.3349, 0.5025, 0.0565], ["Ga", 0.4992, 0.8333, 0.057], ["Ga", 0.5021, 0.3356, 0.0565], ["Ga", 0.6668, 0.6663, 0.0557], ["Ga", 0.8346, 0.0014, 0.057], ["Ga", 0.667, 0.1667, 0.0559], ["Ga", 0.8323, 0.4985, 0.0562], ["Ga", 0.0008, 0.8334, 0.0541], ["Ga", 0.9988, 0.3337, 0.0575], ["N", 0.0, 0.5, 0.0703], ["N", 0.1667, 0.8333, 0.0703], ["N", 0.0, 0.0, 0.0703], ["N", 0.1667, 0.3333, 0.0703], ["N", 0.3333, 0.6667, 0.0703], ["N", 0.3333, 0.1667, 0.0703], ["N", 0.5, 0.5, 0.0703], ["N", 0.6667, 0.8333, 0.0703], ["N", 0.5, 0.0, 0.0703], ["N", 0.6667, 0.3333, 0.0703], ["N", 0.8333, 0.6667, 0.0703], ["N", 0.8333, 0.1667, 0.0703], ["Ga", 0.0, 0.5, 0.1128], ["Ga", 0.1667, 0.8333, 0.1128], ["Ga", 0.0, 0.0, 0.1128], ["Ga", 0.1667, 0.3333, 0.1128], ["Ga", 0.3333, 0.6667, 0.1128], ["Ga", 0.3333, 0.1667, 0.1128], ["Ga", 0.5, 0.5, 0.1128], ["Ga", 0.6667, 0.8333, 0.1128], ["Ga", 0.5, 0.0, 0.1128], ["Ga", 0.6667, 0.3333, 0.1128], ["Ga", 0.8333, 0.6667, 0.1128], ["Ga", 0.8333, 0.1667, 0.1128], ["N", 0.1667, 0.6667, 0.1267], ["N", 0.3333, 1.0, 0.1267], ["N", 0.1667, 0.1667, 0.1267], ["N", 0.3333, 0.5, 0.1267], ["N", 0.5, 0.8333, 0.1267], ["N", 0.5, 0.3333, 0.1267], ["N", 0.6667, 0.6667, 0.1267], ["N", 0.8333, 1.0, 0.1267], ["N", 0.6667, 0.1667, 0.1267], ["N", 0.8333, 0.5, 0.1267], ["N", 0.0, 0.8333, 0.1267], ["N", 1.0, 0.3333, 0.1267], ["Ga", 0.1667, 0.6667, 0.1691], ["Ga", 0.3333, 1.0, 0.1691], ["Ga", 0.1667, 0.1667, 0.1691], ["Ga", 0.3333, 0.5, 0.1691], ["Ga", 0.5, 0.8333, 0.1691], ["Ga", 0.5, 0.3333, 0.1691], ["Ga", 0.6667, 0.6667, 0.1691], ["Ga", 0.8333, 1.0, 0.1691], ["Ga", 0.6667, 0.1667, 0.1691], ["Ga", 0.8333, 0.5, 0.1691], ["Ga", 0.0, 0.8333, 0.1691], ["Ga", 1.0, 0.3333, 0.1691], ["N", 0.0, 0.5, 0.183], ["N", 0.1667, 0.8333, 0.183], ["N", 0.0, 0.0, 0.183], ["N", 0.1667, 0.3333, 0.183], ["N", 0.3333, 0.6667, 0.183], ["N", 0.3333, 0.1667, 0.183], ["N", 0.5, 0.5, 0.183], ["N", 0.6667, 0.8333, 0.183], ["N", 0.5, 0.0, 0.183], ["N", 0.6667, 0.3333, 0.183], ["N", 0.8333, 0.6667, 0.183], ["N", 0.8333, 0.1667, 0.183], ["Ga", 0.0, 0.5, 0.2255], ["Ga", 0.1667, 0.8333, 0.2255], ["Ga", 0.0, 0.0, 0.2255], ["Ga", 0.1667, 0.3333, 0.2255], ["Ga", 0.3333, 0.6667, 0.2255], ["Ga", 0.3333, 0.1667, 0.2255], ["Ga", 0.5, 0.5, 0.2255], ["Ga", 0.6667, 0.8333, 0.2255], ["Ga", 0.5, 0.0, 0.2255], ["Ga", 0.6667, 0.3333, 0.2255], ["Ga", 0.8333, 0.6667, 0.2255], ["Ga", 0.8333, 0.1667, 0.2255], ["N", 0.1667, 0.6667, 0.2394], ["N", 0.3333, 1.0, 0.2394], ["N", 0.1667, 0.1667, 0.2394], ["N", 0.3333, 0.5, 0.2394], ["N", 0.5, 0.8333, 0.2394], ["N", 0.5, 0.3333, 0.2394], ["N", 0.6667, 0.6667, 0.2394], ["N", 0.8333, 1.0, 0.2394], ["N", 0.6667, 0.1667, 0.2394], ["N", 0.8333, 0.5, 0.2394], ["N", 0.0, 0.8333, 0.2394], ["N", 1.0, 0.3333, 0.2394], ["H", 0.3333, 1.0, 0.2616], ["H", 0.1667, 0.1667, 0.2616], ["H", 0.3333, 0.5, 0.2616], ["H", 0.5, 0.8333, 0.2616], ["H", 0.6667, 0.6667, 0.2616], ["H", 0.6667, 0.1667, 0.2616], ["H", 0.8333, 0.5, 0.2616], ["H", 0.0, 0.8333, 0.2616], ["H", 1.0, 0.3333, 0.2616], ["O", 0.4028, 0.9744, 0.7045], ["Si", 0.7331, 0.4067, 0.7661], ["O", 0.7212, 0.8549, 0.7357], ["N", 0.4697, 0.9486, 0.7589], ["Si", 0.795, 0.9384, 0.9431], ["N", 0.7895, 0.8821, 0.8239], ["O", 0.2661, 0.0869, 0.7985], ["O", 0.9542, 0.1372, 0.8593], ["O", 0.0404, 0.0164, 0.6505], ["O", 0.9463, 0.097, 0.7249], ["O", 0.773, 0.4539, 0.8561], ["Si", 0.8036, 0.1987, 0.7898], ["O", 0.3616, 0.4009, 0.8966], ["Y", 0.6829, 0.159, 0.9273], ["Si", 0.3534, 0.7956, 0.7747], ["O", 0.0117, 0.5224, 0.9629], ["Y", 0.1222, 0.0805, 0.7585], ["Si", 0.4797, 0.2959, 0.7256], ["N", 0.6501, 0.5758, 0.8892], ["O", 0.2173, 0.462, 0.8186], ["O", 0.8539, 0.3561, 0.6921], ["Si", 0.8827, 0.9681, 0.7948], ["Si", 0.3514, 0.3425, 0.6662], ["Y", 0.9903, 0.1517, 0.678], ["O", 0.7518, 0.7802, 0.9315], ["O", 0.3472, 0.5578, 0.6949], ["Y", 0.1749, 0.5359, 0.6728], ["N", 0.2198, 0.8648, 0.9506], ["Y", 0.733, 0.6188, 0.8377], ["O", 0.9936, 0.5143, 0.6456], ["O", 0.3545, 0.1385, 0.7398], ["O", 0.1581, 0.8869, 0.7415], ["O", 0.9352, 0.8772, 0.7734], ["N", 0.3458, 0.6932, 0.9594], ["Y", 0.6105, 0.4472, 0.9316], ["Si", 0.3737, 0.7338, 0.8899], ["N", 0.3308, 0.1849, 0.651], ["O", 0.7986, 0.5799, 0.9606], ["N", 0.4938, 0.4861, 0.65], ["Y", 0.6488, 0.1699, 0.6773], ["O", 0.4218, 0.7256, 0.7936], ["Si", 0.1662, 0.1093, 0.8216], ["O", 0.6775, 0.9024, 0.9673], ["N", 0.0803, 0.5373, 0.7154], ["N", 0.0455, 0.1079, 0.7999], ["O", 0.6314, 0.1713, 0.8826], ["Si", 0.6914, 0.7436, 0.8986], ["O", 0.3904, 0.4167, 0.7886], ["O", 0.2988, 0.702, 0.7447], ["O", 0.836, 0.1494, 0.6515], ["Si", 0.0059, 0.2061, 0.9486], ["O", 0.6842, 0.0628, 0.7206], ["O", 0.1499, 0.321, 0.966], ["Y", 0.4829, 0.123, 0.7871], ["Si", 0.1301, 0.8337, 0.9187], ["N", 0.477, 0.0378, 0.8311], ["Si", 0.6381, 0.6367, 0.6602], ["N", 0.7536, 0.2251, 0.8251], ["Y", 0.5391, 0.7802, 0.8301], ["O", 0.6595, 0.6707, 0.694], ["N", 0.5003, 0.5907, 0.7414], ["O", 0.6173, 0.287, 0.9588], ["O", 0.8248, 0.4239, 0.9186], ["Si", 0.077, 0.4516, 0.8063], ["N", 0.4766, 0.5389, 0.8422], ["N", 0.3741, 0.343, 0.7056], ["O", 0.2308, 0.589, 0.8987], ["Si", 0.3705, 0.8462, 0.9464], ["O", 0.2169, 0.4224, 0.7424], ["O", 0.3488, 0.7071, 0.6479], ["O", 0.1877, 0.0206, 0.6957], ["Si", 0.8215, 0.9855, 0.8544], ["Y", 0.0162, 0.723, 0.7713], ["Si", 0.7898, 0.0231, 0.7399], ["Si", 0.826, 0.403, 0.8288], ["O", 0.5331, 0.969, 0.6492], ["N", 0.9648, 0.0373, 0.9571], ["N", 0.8608, 0.5318, 0.7459], ["O", 0.6717, 0.986, 0.8561], ["O", 0.4975, 0.9949, 0.9599], ["N", 0.7934, 0.0451, 0.7764], ["Y", 0.144, 0.2025, 0.8815], ["Si", 0.1694, 0.5431, 0.7446], ["O", 0.4212, 0.8656, 0.9123], ["N", 0.7016, 0.3476, 0.6475], ["N", 0.7105, 0.2462, 0.7681], ["N", 0.0031, 0.4985, 0.8321], ["O", 0.6131, 0.776, 0.648], ["Y", 0.287, 0.494, 0.9354], ["Si", 0.4985, 0.818, 0.6635], ["O", 0.9568, 0.7305, 0.8581], ["O", 0.8723, 0.2209, 0.9613], ["O", 0.7828, 0.6724, 0.645], ["O", 0.775, 0.0289, 0.9183], ["Si", 0.5101, 0.9397, 0.7244], ["N", 0.124, 0.0085, 0.8521], ["Si", 0.5384, 0.5193, 0.7712], ["O", 0.781, 0.4751, 0.8008], ["Si", 0.3414, 0.4267, 0.8212], ["O", 0.1036, 0.5464, 0.7764], ["N", 0.8274, 0.8642, 0.8774], ["O", 0.2331, 0.8105, 0.7936], ["Si", 0.357, 0.4746, 0.7219], ["O", 0.1907, 0.8893, 0.6476], ["O", 0.9713, 0.3039, 0.7912], ["Si", 0.1918, 0.0249, 0.6604], ["Si", 0.9931, 0.8801, 0.8725], ["Y", 0.9966, 0.5663, 0.879], ["O", 0.1871, 0.8058, 0.8882], ["O", 0.0663, 0.273, 0.9169], ["Si", 0.6268, 0.1111, 0.8504], ["O", 0.2649, 0.2695, 0.8369], ["N", 0.5199, 0.8196, 0.7004], ["O", 0.655, 0.6242, 0.7927], ["O", 0.5756, 0.2658, 0.7057], ["Si", 0.2789, 0.9919, 0.72], ["Si", 0.4838, 0.5359, 0.879], ["Si", 0.9154, 0.503, 0.7145], ["O", 0.4697, 0.4789, 0.9585], ["N", 0.1884, 0.3359, 0.6563], ["Si", 0.595, 0.7288, 0.7184], ["O", 0.8828, 0.5825, 0.6875], ["Si", 0.8464, 0.4577, 0.6641], ["Si", 0.9069, 0.5432, 0.943], ["N", 0.5142, 0.7002, 0.8915], ["Y", 0.2643, 0.887, 0.8413], ["O", 0.0654, 0.9315, 0.9061], ["O", 0.9881, 0.6783, 0.9215], ["O", 0.3633, 0.7659, 0.8561], ["N", 0.5676, 0.3876, 0.7569]]}, "definitions": "The barrier for holes is the channel's valence edge less the insulator's, and that for electrons is the insulator's conduction edge less the channel's. By our own rule, the glass's valence edge passes over one filled level for every 20 anions, which in oxides usually puts it 0.2 to 0.7 eV under the highest, and with nitrogen can put it further. Its conduction edge passes over up to as many empty levels that are spread over fewer than ten atoms.", "run_times": ["r²SCAN and HSE06 on the channel's crystal (4 atoms): 11 s on 16 vCPUs (Intel Xeon).", "melt, quench and vibrations of the glass with PET-MAD, 6 runs (115 atoms): 2,592 to 3,062 s each on 4 vCPUs (AMD EPYC).", "r²SCAN relaxation of the glass in the DFT code, 6 runs (115 atoms): 196 to 542 s each on 16 vCPUs (Intel Xeon).", "levels of the glass in the DFT code, once with HSE06 and twice with dielectric-dependent PBE0, 6 runs (115 atoms): 278 to 469 s each on 16 vCPUs (Intel Xeon).", "melt and quench of the insulator on the channel with PET-MAD, 10 runs (298 atoms): 813 to 1,959 s each on 16 vCPUs (AMD EPYC, Intel Xeon).", "r²SCAN relaxation of the stack in the DFT code, 10 runs (388 atoms): 328 to 979 s each on 16 vCPUs (Intel Xeon)."]}